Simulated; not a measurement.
{"material": "amorphous B₅₉N₃₀H₁₁ at 1.821 g/cm³", "nominal_atomic_percent": {"B": 59.0, "H": 11.0, "N": 30.0}, "how_its_cells_were_made": "Learned potentials (NEPs) cooled 6 melts of about 110 atoms (starting temperature 3400 to 3800 K) at 7.4 to 8.3 K/ps, at the stated density. Of several coolings of each, the amorphous one of lowest energy was annealed by the learned potential PET-MAD. The amorphous ones were 4 from NEP89. VASP, in r²SCAN+rVV10 without spin, then relaxed each glass's atoms at 0 K. Springs hindered gas molecules from forming while it was hot. The density is an input. So fast a quench leaves far more dangling bonds than a real film has, and the composition may really crystallise or unmix.", "cell": "Number 4 of 4. One cell's values scatter about the glass's.", "atoms_in_the_cell": {"B": 65, "H": 12, "N": 33}, "structure": {"method": "A learned potential's quench, last relaxed in r²SCAN+rVV10 by our DFT code.", "cubic_cell_side_angstrom": 10.238, "positions_angstrom": {"B": [[8.81, 4.85, 6.72], [3.54, 0.37, 1.55], [4.05, 0.41, 9.34], [3.02, 6.56, 4.35], [9.0, 7.45, 4.5], [8.46, 9.08, 4.8], [4.14, 2.39, 2.94], [0.97, 9.44, 8.44], [9.21, 2.82, 2.07], [8.4, 0.75, 7.73], [7.08, 9.08, 1.5], [3.67, 6.37, 1.92], [2.87, 4.64, 0.64], [1.92, 2.84, 9.89], [6.67, 0.36, 2.38], [8.33, 1.45, 5.99], [9.07, 2.17, 9.85], [2.86, 8.77, 5.38], [1.23, 0.81, 8.24], [9.26, 4.36, 5.11], [2.72, 6.8, 6.82], [0.06, 0.72, 1.51], [0.34, 3.69, 4.18], [8.47, 6.73, 6.04], [2.41, 4.55, 3.13], [7.43, 4.24, 3.07], [3.31, 8.55, 2.92], [6.91, 0.48, 6.58], [6.71, 6.91, 8.6], [0.88, 1.92, 2.28], [6.33, 5.25, 8.34], [7.21, 8.58, 9.05], [1.53, 2.67, 7.38], [9.21, 0.44, 4.79], [9.7, 9.52, 7.43], [7.15, 9.12, 6.03], [5.9, 6.42, 7.2], [2.53, 0.98, 6.15], [7.84, 9.35, 7.64], [7.63, 5.96, 7.25], [9.98, 9.4, 5.69], [7.6, 7.74, 3.47], [6.52, 4.79, 6.62], [6.65, 5.49, 9.93], [5.16, 3.67, 2.69], [9.95, 0.77, 6.39], [0.59, 9.46, 9.99], [4.12, 0.82, 6.86], [7.4, 0.55, 10.21], [2.07, 2.63, 1.36], [8.73, 8.4, 6.39], [3.84, 8.46, 0.46], [6.87, 2.73, 1.34], [2.6, 9.17, 7.82], [4.64, 2.33, 0.59], [7.47, 0.25, 4.88], [7.8, 6.23, 4.47], [3.28, 0.45, 4.0], [6.58, 4.72, 4.88], [2.34, 4.77, 8.25], [6.65, 6.28, 5.72], [5.37, 1.22, 4.75], [5.35, 4.97, 0.55], [2.15, 4.62, 5.68], [6.27, 7.8, 6.32]], "H": [[8.3, 7.39, 1.43], [8.16, 2.61, 5.76], [2.78, 6.69, 8.92], [0.71, 8.86, 5.31], [10.07, 7.17, 4.05], [5.14, 2.19, 8.79], [6.52, 8.04, 3.88], [4.12, 7.81, 9.73], [9.45, 3.18, 9.34], [7.78, 5.45, 0.08], [9.28, 4.44, 7.74], [9.68, 0.85, 3.79]], "N": [[8.19, 1.26, 9.18], [2.37, 4.18, 9.58], [9.47, 1.88, 1.0], [3.75, 9.89, 0.33], [2.27, 4.04, 1.8], [4.67, 1.73, 9.56], [2.63, 6.14, 8.09], [2.83, 8.22, 6.7], [7.69, 7.94, 2.02], [5.55, 3.45, 1.12], [2.67, 10.17, 5.17], [3.25, 9.96, 2.78], [3.74, 1.82, 1.62], [4.09, 1.65, 4.12], [1.17, 1.41, 6.61], [0.16, 9.69, 0.95], [0.0, 2.88, 3.05], [8.09, 4.73, 4.26], [2.7, 5.96, 5.63], [1.96, 3.99, 7.03], [7.13, 9.35, 0.02], [6.44, 0.74, 3.87], [3.76, 10.15, 8.03], [6.87, 1.27, 1.22], [1.52, 2.12, 8.72], [5.44, 1.01, 6.25], [7.91, 3.47, 2.0], [3.66, 7.79, 1.74], [3.16, 5.79, 3.16], [1.76, 4.05, 4.38], [4.04, 5.49, 0.8], [3.15, 7.97, 4.22], [6.04, 4.4, 3.47]]}}, "density": {"method": "It's an input.", "g_per_cm3": 1.82}, "pressure": {"method": "The static pressure at that density, in r²SCAN+rVV10 by our DFT code.", "known_error": "It was within 1.5 GPa of VASP's in 19 films. It depends on the quench, and isn't a prediction of a deposited film's stress.", "gpa": -1.2}, "thermal_conductivity": {"method": "Calculated by the harmonic theory of Allen and Feldman, in r²SCAN+rVV10 without spin, by our plane-wave PAW DFT code. That relaxed the cell's atoms again at its volume, to 0.003 eV/Å, and found its force constants by perturbation theory, at 500 eV and the k-point (¼, ¼, ¼). They were interpolated to 4×4×4 wavevectors, with the long-ranged forces of the Born charges. A mode's diffusivity sums its couplings to the others by the heat flux, and we gave that sum's delta function a Gaussian's standard deviation of 2.1 meV, which is four spacings of the lower half of the modes. The modes have Bose–Einstein statistics, and the structure is frozen at every temperature. Anharmonicity, the long free paths of sound waves, any electrons' heat and a film's interfaces are left out.", "known_error": "It failed its check, and can read far too low. For 17 films of silicon nitride, silicon and carbon at room temperature, it gave a median 0.7 of the measured value, and 0.4 to 1.0 for eight in ten. It told them apart no better than one constant does. Hydrogenated silicon came out at a third of the measured value, and a bulk diamond-like carbon at under a tenth. Three carbon films read 0.8 to 1.5 at room temperature, and 0.4 to 0.9 at 100 K.", "cautions": ["Some of these results are doubtful; see the notes after them."], "at_300_k_w_per_m_k": 1.08, "along_x_y_and_z_at_300_k_w_per_m_k": [0.677, 1.08, 1.49], "by_temperature_w_per_m_k": {"100 K": 0.374, "150 K": 0.586, "200 K": 0.778, "250 K": 0.945, "300 K": 1.08, "400 K": 1.29, "500 K": 1.43, "600 K": 1.52}, "notes_on_the_results": {"cautions": ["In this cell, some interpolated modes away from Γ are imaginary, and are left out.", "In this cell, halving or doubling the Gaussian changes the value at 100 K by 14%."]}}, "dielectric_response": {"method": "Perturbation theory in r²SCAN+rVV10 by our DFT code, on a shifted 2×2×2 mesh, with the ions' part from the harmonic modes at Γ. One soft mode can dominate that part in a cell.", "known_error": "These weren't checked against measurements, and defect levels in a quenched cell's gap can inflate them. In 16 cells the electronic constant was a median 7% above that of a method in VASP, and the static one 11%.", "electronic_dielectric_constant": 4.74, "static_dielectric_constant": 7.2, "mean_born_charges_e": {"B": 1.09, "H": -0.12, "N": -2.1}}, "notes_on_the_results": {"remarks": ["2 of the 6 melts ended with crystallites or stacked layers, and are left out."]}, "run_times": ["r²SCAN+rVV10 relaxation, perturbation theory with a field and Allen–Feldman sums in our DFT code (110 atoms): 646 s on 16 vCPUs (AMD EPYC)."]}